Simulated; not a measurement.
{"formula": "MgMnSnCl6", "space_group": "P-31c", "property": "effective masses", "method": {"name": "r²SCAN+U+rVV10 without spin–orbit coupling or phonons, as the bare bands' conductivity masses, averaged over each edge's carriers at 300 K", "program": "The DFT code and BoltzTraP2 26.3.1", "known_error": "We have no test on magnets, whose masses depend strongly on the functional and the U."}, "notes": ["A carrier's mass is the harmonic mean over directions.", "The distance to the next band is the least at one k-point, among the states within 0.1 eV of the edge.", "Spin–orbit coupling on its heavy atoms can change the masses markedly.", "The moments are held in their order, which a real crystal may have lost at 300 K. Another order, even of nearly the same energy, can halve or double a heavy mass.", "These masses can depend strongly on the U, and with the same U two codes differed by a quarter in one of our tests. Real carriers in such a crystal may hop as small polarons, which are left out.", "Coordinates of k are in the reciprocal axes of the conventional cell.", "The remaining notes are on the crystal's structure and ground state.", "In our tests on five chlorides and bromides, the gap in r²SCAN with a U was up to 1.5 eV too narrow.", "With spin–orbit coupling a gap in r²SCAN+U+rVV10 is usually too narrow, so it needn't be nearer the real one than the gap without.", "r²SCAN+U+rVV10 can choose the wrong magnetic order, or give one to a crystal that really has none."], "values": {"electron_mass_mₑ": 1.2, "electron_masses_by_direction_mₑ": {"in the ab plane": 1.4, "along c": 0.85}, "electron_density_of_states_mass_mₑ": 2.0, "effective_density_of_conduction_states_at_300_K_per_cm3": 7e+19, "conduction_bottom_at": "near k = (0.33, 0.33, 0.39)", "distance_to_the_next_conduction_band_of_its_spin_eV": 0.1, "hole_mass_mₑ": 1.1, "hole_masses_by_direction_mₑ": {"in the ab plane": 1.3, "along c": 0.85}, "hole_density_of_states_mass_mₑ": 1.7, "effective_density_of_valence_states_at_300_K_per_cm3": 5.5e+19, "valence_top_at": "near k = (0.33, 0.33, 0.39)", "distance_to_the_next_valence_band_of_its_spin_eV": 0.56}, "structure": {"cell": {"a": 6.478, "c": 12.157}, "sites": [["Mg", "2c", "1/3", "2/3", 0.25], ["Mn", "2d", "2/3", "1/3", 0.25], ["Sn", "2b", 0, 0, 0], ["Cl", "12i", 0.0039, 0.363, 0.1332]], "relaxed_in": "r²SCAN+U+rVV10 (U = 1.7 eV on Mn)", "starting_structure": "a calculated one from the Alexandria database"}, "ground_state": {"method": "r²SCAN+U+rVV10", "program": "dft", "energy_above_hull_meV_per_atom": 26, "magnetic_order": "antiferromagnetic"}, "run_times": {"this_property": ["r²SCAN+U+rVV10 single point with band energies, 6 runs (18 atoms, 108 k-points, spin-polarised): from 24 s (bands at 2 k-points) to 3.0 min (bands at 320 k-points) on 16 vCPUs, summing to 8.3 min.", "BoltzTraP2, band interpolation and Boltzmann transport (18 atoms, 12 bands, 390 irreducible k-points): 8 s on 4 vCPUs (AMD EPYC).", "Together these used 2.2 vCPU-hours."]}}